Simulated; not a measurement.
{"formula": "Co2NiPt", "space_group": "Pmma", "property": "magnetic ground state among collinear orders", "method": {"name": "r²SCAN", "program": "dft", "known_error": "On metals of V to Ni other than oxides and halides in our tests, it told rightly whether a magnet has a net moment or is an antiferromagnet in 82 of 96, made strong magnets' net moments 14% too large on average, and gave moments to 13 of 22 that have no magnetic order. Its competing phases and elements may have used any of our builds. Put on one zero, their energies agreed within 0.13 meV per atom in nine of ten, but about one magnetic run in fifty ended in another state."}, "notes": ["The moments are spins alone, and a site's is that within a sphere whose radius is about 0.4 of its atom's shortest bond.", "A label such as Co1 counts that element's sites, in the structure's order.", "The values with spin–orbit coupling rest on a further run, with no atom moved and the spins started along c. All the others leave it out.", "Moments that are too large can reverse the polarisation's sign, as they do in iron.", "r²SCAN puts the magnetic metals Cr, Fe and Co too low in energy beside many of their compounds, so one that has been made can seem unstable, most of all where that element is among its competing phases.", "In our tests r²SCAN made most magnetic metals' net moments too large, a few by over half. A weak moment can be several times too large, and even a large one may not be real."], "caution": "Some of these results are doubtful; see the notes after them.", "structure": {"cell": {"a": 3.668, "b": 3.589, "c": 7.277}, "sites": [["Co", "2e", 0.25, 0, 0.113], ["Co", "2f", 0.25, 0.5, 0.8851], ["Ni", "2e", 0.25, 0, 0.6376], ["Pt", "2f", 0.25, 0.5, 0.3633]], "relaxed_in": "r²SCAN", "starting_structure": "a calculated one from the Alexandria database"}, "values": {"magnetic_order": "ferromagnetic", "kind_of_order_is_decided_in_this_method": true, "net_moment_μB_per_formula_unit": 4.98, "magnetisation_T": 1.21, "site_moments_μB": {"Co1": 2.07, "Co2": 2.04, "Ni": 0.81, "Pt": 0.37}, "spin_polarisation_at_fermi_level_percent": -60, "with_spin_orbit": {"sizes_of_spin_moments_μB": {"Co": 2.05, "Ni": 0.79, "Pt": 0.37}, "net_spin_moment_μB_per_formula_unit": 4.95}, "without_it_on_the_same_k_points": {"sizes_of_spin_moments_μB": {"Co": 2.06, "Ni": 0.81, "Pt": 0.37}, "net_spin_moment_μB_per_formula_unit": 4.98}, "list_of_orders": [{"order": "parallel spins", "energy_meV_per_magnetic_atom": 0}, {"order": "spins opposed in none of the Co1–Co2 pairs at 2.44 Å, none of the Co1–Co1 pairs at 2.46 Å and all of the Ni–Ni pairs at 2.71 Å (0.6 μB on Ni)", "energy_meV_per_magnetic_atom": 31}, {"order": "spins opposed in none of the Co1–Co2 pairs at 2.44 Å, half of the Co1–Co1 pairs at 2.46 Å and half of the Ni–Ni pairs at 2.71 Å (0.2 μB on Ni)", "energy_meV_per_magnetic_atom": 158}, {"order": "spins opposed in all of the Co1–Co2 pairs at 2.44 Å, all of the Co1–Co1 pairs at 2.46 Å and none of the Ni–Ni pairs at 2.71 Å", "energy_meV_per_magnetic_atom": 196}]}, "ground_state": {"method": "r²SCAN", "program": "dft", "energy_above_hull_meV_per_atom": 44}, "notes_on_the_results": {"notes": ["By their coarse meshes of k-points, the list's energies can be several meV off.", "The polarisation is averaged over about 0.1 eV, and is negative since it favours the minority spin.", "The crystal lies 44 meV per atom above another structure of this formula, one from our own calculations in space group Cmcm.", "This is the lowest state found from 35 collinear starts. The list's distances and energies, per Co or Ni atom, are from rougher runs with fewer k-points, on the structure relaxed from parallel spins. With the two compared states relaxed and with the full k-points, the best other state lies 30 meV per Co or Ni atom higher. The list leaves out further states, from +163 up."]}}